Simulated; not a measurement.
{"formula": "CsSrMnI6", "space_group": "P1", "property": "relaxed structure and formation energy", "method": {"name": "r²SCAN+U+rVV10 (U = 1.7 eV on Mn)", "program": "our DFT code", "known_error": "On oxides and halides with a U in our tests, it missed measured formation enthalpies by 0.03 eV per atom and volumes by 2% on average. Its competing phases and elements may have used any of our builds. Put on one zero, their energies agreed within 0.13 meV per atom in nine of ten, but about one magnetic run in fifty ended in another state."}, "notes": ["A learned potential took the relaxation's first steps, and DFT finished it. No distortion of lower symmetry was looked for, except any that an order of spins or orbitals brings, so the crystal may be unstable against one.", "The values with spin–orbit coupling rest on a further run, with no atom moved and the spins started along c. All the others leave it out. In our tests on six compounds, our DFT code and VASP differed by 0.01 eV per atom on average in the coupling's effect on the formation energy.", "The hull is built from a list of measured and predicted phases of these elements, in the same method. Most of those were relaxed by a learned potential and then loosely by DFT, which in a few left the potential's cell as it was.", "The energies of the metals with a U, and of O₂, F₂ and Cl₂, each have a shift that is fitted to measured formation enthalpies.", "A label such as Cs1 counts that element's sites, in the structure's order.", "The formation energy is relative to bcc Cs, fcc Sr (ferromagnetic in r²SCAN+rVV10, unlike the real metal; the moments lower that metal by about 8 meV per Sr atom), Mn's fitted energy and solid I₂.", "Our list of phases has no other structure of this formula, so none was compared.", "In our tests on five chlorides and bromides, the gap in r²SCAN with a U was up to 1.5 eV too narrow.", "r²SCAN+U+rVV10 can choose the wrong magnetic order, or give one to a crystal that really has none."], "caution": "Some of these results are doubtful; see the notes after them.", "values": {"formation_energy_eV_per_atom": -1.301, "energy_above_hull_meV_per_atom": 55, "band_gap_eV": 1.44, "gap_is_direct": false, "least_direct_gap_eV": 1.49, "density_g_per_cm3": 4.34, "volume_Å3_per_atom": 44.03, "magnetic_order": "ferrimagnetic", "kind_of_order_is_decided_in_this_method": false, "net_moment_μB_per_formula_unit": 0.0, "formation_energy_with_spin_orbit_eV_per_atom": -1.286, "band_gap_with_spin_orbit_eV": 1.39, "dimensions_of_bonding": 3, "is_polar": true, "nearest_neighbours_Å": {"Mn–I": 2.68, "I–I": 2.93, "Sr–I": 3.23, "Cs–I": 3.82}, "neighbours": {"Cs1 and Cs2": "10 I at 3.82 to 4.71 Å [more I from 5.18 Å]", "Sr1": "7 I at 3.28 to 3.62 Å", "Sr2": "7 I at 3.23 to 3.41 Å", "Mn1": "5 I at 2.76 to 2.95 Å", "Mn2": "4 I at 2.68 to 2.79 Å [MnI₄ tetrahedron, angles 105 to 115°]", "I1, I2, I3, I7, I8 and I11": "1 Mn at 2.68 to 2.95 Å, 1 Sr at 3.31 to 3.40 Å and 2 Cs at 3.82 to 4.28 Å", "I4": "1 Mn at 2.90 Å, 1 Sr at 3.30 Å and 1 Cs at 4.01 Å", "I5": "1 Mn at 2.79 Å, 1 I at 2.96 Å (Mn–I–I 102°), 1 Sr at 3.62 Å and 1 Cs at 4.53 Å", "I6": "1 Mn at 2.87 Å, 2 Sr at 3.34 and 3.35 Å and 2 Cs at 4.57 and 4.71 Å", "I9": "2 Sr at 3.23 and 3.28 Å (98° apart) and 1 Cs at 4.03 Å", "I10": "2 I at 2.93 and 2.96 Å (175° apart), 1 Sr at 3.41 Å and 1 Cs at 4.03 Å", "I12": "1 I at 2.93 Å, 1 Sr at 3.35 Å and 2 Cs at 3.89 and 4.17 Å"}, "lowest_mixture_of_other_formulas": [{"formula": "CsSr2I5", "space_group": "P2_1/c", "share_of_atoms": 0.444, "formation_energy_eV_per_atom": -1.937, "structure_is_from": "the Materials Project"}, {"formula": "MnI2", "space_group": "P-3m1", "share_of_atoms": 0.333, "formation_energy_eV_per_atom": -0.848, "structure_is_from": "the Materials Project"}, {"formula": "CsI3", "space_group": "Pnma", "share_of_atoms": 0.222, "formation_energy_eV_per_atom": -0.954, "structure_is_from": "the Materials Project"}], "energy_above_that_mixture_meV_per_atom": 55}, "structure": {"cell": {"a": 8.208, "b": 10.443, "c": 10.484, "alpha": 103.19, "beta": 107.88, "gamma": 102.35}, "sites": [["Cs", "1a", 0, 0, 0], ["Cs", "1a", 0.1024, 0.4967, 0.5715], ["Sr", "1a", 0.6309, 0.4159, 0.0142], ["Sr", "1a", 0.6402, 0.8115, 0.3802], ["Mn", "1a", 0.1748, 0.56, 0.048], ["Mn", "1a", 0.3817, 0.9901, 0.7322], ["I", "1a", 0.0295, 0.3873, 0.179], ["I", "1a", 0.0309, 0.8521, 0.6408], ["I", "1a", 0.1837, 0.3089, 0.8549], ["I", "1a", 0.2164, 0.8063, 0.2659], ["I", "1a", 0.455, 0.2198, 0.6421], ["I", "1a", 0.503, 0.7001, 0.0275], ["I", "1a", 0.5214, 0.0912, 0.0176], ["I", "1a", 0.5474, 0.8014, 0.6659], ["I", "1a", 0.6106, 0.4893, 0.3297], ["I", "1a", 0.7003, 0.1569, 0.498], ["I", "1a", 0.8726, 0.5788, 0.854], ["I", "1a", 0.9394, 0.0734, 0.3604]], "relaxed_in": "r²SCAN+U+rVV10 (U = 1.7 eV on Mn)", "before_relaxation": {"source": "a calculated one from the Alexandria database", "space_group": "P312", "cell": {"a": 8.04, "c": 8.426}, "sites": [["Cs", "1a", 0, 0, 0], ["Sr", "1d", "1/3", "2/3", 0.5], ["Mn", "1f", "2/3", "1/3", 0.5], ["I", "6l", 0.3919, 0.044, 0.6986]]}}, "notes_on_the_results": {"notes": ["The crystal's relaxation began in space group P312 with 9 atoms in the primitive cell, and didn't keep that symmetry.", "Through its 7 I, Sr1 shares edges with 1 Sr and 3 Mn. Through its 7 I, Sr2 shares edges with 1 Sr and 1 Mn, and corners with 2 Mn. Through its 5 I, Mn1 shares edges with 3 Sr. Through its 4 I, Mn2 shares an edge with 1 Sr, and corners with 2 Sr. That count leaves out Cs.", "The magnetic order is undecided, since the orders that were compared may have ended in different structures or states. Its opposed Mn moments are equal, as in an antiferromagnet, and it counts as ferrimagnetic only because no symmetry relates their sites.", "Against the structure on which the magnetic orders were first compared, the lowest one's relaxation strains the crystal by up to 21.7% and shifts atoms by up to 2.53 Å.", "Occupations of the d shells' natural orbitals, out of 1 for each spin, with U = 1.7 eV on Mn: Mn1, majority 1.00 × 5 and minority 0.12, 0.08, 0.04, 0.03, 0.02; Mn2, majority 1.00 × 4, 0.99 and minority 0.09, 0.08, 0.07, 0.04, 0.03.", "The band gap is indirect, from the zone-boundary point k = (0.5, 0, −0.5) to Γ. Both edges of the gap belong to the spin of the positive moments. The least direct gap within one spin lies at Γ. Here k is in the reciprocal axes of the conventional cell.", "Its opposed moments are nearly equal and cancel, but no symmetry relates their sites, so its two spins' bands differ."]}, "run_times": {"relaxation_and_ground_state": ["The learned potential PET-OMat, first guess at the structure, which DFT may not use (9 atoms): 10 s on 4 vCPUs (AMD EPYC).", "Our DFT code, r²SCAN+U+rVV10 single point, 8 runs (9 atoms, spin-polarised): from 25 s (3×3×3 k-mesh) to 42 s (80 k-points, light settings) on 4 vCPUs (Intel Xeon), summing to 4.5 min.", "Our DFT code, r²SCAN+U+rVV10 single point, 16 runs (spin-polarised, light settings): from 17 s (9 atoms, 128 k-points) to 3.8 min (36 atoms, 48 k-points) on 16 vCPUs (Intel Xeon), summing to 15 min.", "Our DFT code, r²SCAN+U+rVV10 search for the lowest filling of the orbitals (9 atoms, 2×2×2 k-mesh, spin-polarised, light settings): 44 s on 4 vCPUs (Intel Xeon).", "Our DFT code, r²SCAN+U+rVV10 relaxation, 15 runs (spin-polarised): from 25 s (9 atoms, 5×5×5 k-mesh, 2 steps) to 40 min (36 atoms, 96 k-points, 26 steps) on 16 vCPUs, summing to 91 min.", "Our DFT code, r²SCAN+U+rVV10 single point, 10 runs (36 atoms, spin-polarised): from 22 s (6 k-points, light settings) to 5.9 min (30 k-points) on 16 vCPUs (Intel Xeon), summing to 12 min.", "Our DFT code, r²SCAN+U+rVV10 single point (18 atoms, 60 k-points, spin-polarised): 7.9 min on 4 vCPUs (Intel Xeon).", "Our DFT code, r²SCAN+U+rVV10 relaxation, 3 runs (36 atoms, spin-polarised): from 2.7 min (9 k-points, 2 steps) to 8.3 min (30 k-points, 2 steps) on 16 vCPUs (Intel Xeon), summing to 17 min.", "Our DFT code, r²SCAN+U+rVV10 single point with band energies, 2 runs (18 atoms, 60 k-points, spin-polarised): 2.1 min (bands at 45 k-points) and 3.0 min (bands at 70 k-points) on 16 vCPUs (Intel Xeon).", "Our DFT code, r²SCAN+U+rVV10 single point with band energies (18 atoms, 12 k-points, bands at 17 k-points, spin-polarised): 2.5 min on 4 vCPUs (Intel Xeon).", "Our DFT code, r²SCAN+U+rVV10+SOC single point with band energies (18 atoms, 12 k-points, bands at 17 k-points): 23 min on 16 vCPUs (Intel Xeon).", "Together these used 45 vCPU-hours."]}}